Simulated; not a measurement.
{"formula": "Ca10Pt7Si3", "space_group": "P6_3/mcm", "property": "electric field gradients and quadrupole couplings", "method": {"name": "r²SCAN", "program": "dft", "known_error": "These runs use's own PAW data, which differ from the ground state's."}, "notes": ["The gradients are for atoms at rest. Vzz is the tensor's principal value of largest size. A coupling is the size of eQVzz/h, for the isotope's tabulated quadrupole moment Q (Stone, IAEA, INDC(NDS)-0833, 2021). A site's number counts its element's sites in the structure's order.", "Spin–orbit coupling is left out, which can move the gradients at and beside Pt. In our tests it moved some heavy elements' by next to nothing, and Bi's in Bi₂Se₃ by over half."], "caution": "Some of these results are doubtful; see the notes after them.", "values": {"sites": {"Ca1": {"Vzz_1e21_V_per_m2": 2.22, "asymmetry": 0.0, "isotope": "43Ca", "quadrupole_coupling_size_MHz": 2.19, "highest_NQR_line_MHz": 0.469}, "Ca2": {"Vzz_1e21_V_per_m2": 4.2, "asymmetry": 0.0, "isotope": "43Ca", "quadrupole_coupling_size_MHz": 4.15, "highest_NQR_line_MHz": 0.888}, "Ca3": {"Vzz_1e21_V_per_m2": 3.74, "asymmetry": 0.66, "isotope": "43Ca", "quadrupole_coupling_size_MHz": 3.69, "highest_NQR_line_MHz": 0.755}, "Pt1": {"Vzz_1e21_V_per_m2": 45.1, "asymmetry": 0.0, "Vzz_axis": "along c"}, "Pt2": {"Vzz_1e21_V_per_m2": -33.0, "asymmetry": 0.36, "Vzz_axis": "towards a neighbouring Si"}, "Si": {"Vzz_1e21_V_per_m2": -2.21, "asymmetry": 0.49}}}, "structure": {"cell": {"a": 8.754, "c": 13.852}, "sites": [["Ca", "4c", "1/3", "2/3", 0.25], ["Ca", "4d", "1/3", "2/3", 0], ["Ca", "12k", 0.2592, 0, 0.1071], ["Pt", "2a", 0, 0, 0.25], ["Pt", "12k", 0.4078, 0, 0.5977], ["Si", "6g", 0.7145, 0, 0.25]], "relaxed_in": "r²SCAN", "starting_structure": "a measured one from the Crystallography Open Database"}, "ground_state": {"method": "r²SCAN", "program": "dft", "energy_above_hull_meV_per_atom": 0, "magnetic_order": "none"}, "notes_on_the_results": {"notes": ["By Löwdin's projections in the DFT code, Pt1's d orbitals hold 9.08 electrons, and dxy + dx²−y² − (dxz + dyz)/2 − dz² is −0.13, with z along the axis of Vzz; Pt2's d orbitals hold 9.16 electrons, and dxy + dx²−y² − (dxz + dyz)/2 − dz² is +0.16, with z along the axis of Vzz. These counts move charge from anions to cations, so they compare only between sites with like neighbours, and to about 0.03 electron. A positive imbalance makes Vzz more positive, but uneven p orbitals, which aren't counted, often outweigh it.", "The gradient at Pt1 and Pt2 is what is left of large parts that cancel.", "At Ca1, Ca2, Ca3 and Si, a coarser mesh of k-points may change the gradient by up to a quarter, or by 0.04 × 10²¹ V/m² where it is small.", "We haven't compared a gradient at Pt1 and Pt2 with measurement, so the known error doesn't cover it."]}, "run_times": {"this_property": ["r²SCAN single point with electric field gradients (40 atoms, 144 k-points): 4.0 min on 4 vCPUs (Intel Xeon).", "r²SCAN single point with electric field gradients on a coarser k-mesh as a check (40 atoms, 75 k-points): 2.5 min on 4 vCPUs (Intel Xeon).", "r²SCAN single point (40 atoms, 144 k-points): 57 s on 16 vCPUs (AMD EPYC).", "Together these used 41 vCPU-minutes."]}}